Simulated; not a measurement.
{"formula": "Ba2Cr2Ti4O13", "space_group": "C2/m", "property": "orbital make-up of the electronic states", "method": {"name": "r²SCAN+U (U = 1 eV on Cr and 1.4 eV on Ti), with Löwdin's projections of the states", "program": "our DFT code", "known_error": "In our tests on eleven compounds of Cr to Ni, VASP's U, which acts on other orbitals than our DFT code's, gave the d states 1 to 9 points more of the valence edge, in one made the lowest empty state another band's, and moved the d states' centre up by up to 0.4 eV and the anion's p down by up to 0.6 in the five where those were compared, while another choice of orbitals often changes a share by 10 to 60% of itself."}, "notes": ["Our DFT code projects the states on free atoms' orbitals, made orthogonal by Löwdin's method, and our own script averages over energy, so counts and shares are approximate.", "A shell's centre is the mean energy of the middle 80% of its filled states, over all its element's atoms, and its marks are the means around their 10% and 90% points. Its count includes its share of the bonds, so a formally empty shell has one too.", "What a shell has below the lowest energy that is counted, as in the 2s bands of N, O and F, is left out, so its count can be short.", "Energies are from the valence-band top, and states are counted down to −12 eV, or −17 for Ba 5p. A shell may have gaps between its marks, so its centre is a mean and needn't be a level. Weight in a distant band can pull a mark far out, and the centre too.", "The U lowers the filled states of the shell that it acts on and raises the empty ones, so these figures depend on its size.", "The shares of the highest filled and the lowest empty state are means over any states that are degenerate with them. Those within 0.3 eV can differ, since a flatter band nearby can outweigh that state.", "The rest of the states lies in shells that aren't named, such as most elements' outer s, or in no orbital, as between the atoms. Most metals' empty p shells aren't projected on, so their neighbours' counts and shares take in part of that weight.", "The empty d shell of Ba is projected on for the shares, and not for the counts.", "The d shell of Ba is wide enough to take in part of the neighbours' states, so its weight in the filled states can be too high.", "These states are calculated without spin–orbit coupling, which would split Ba 5p.", "The remaining notes are on the crystal's structure and ground state.", "In our tests on oxides, the gap in r²SCAN with a U missed measured ones by 0.5 eV on average, and was about as often too wide as too narrow.", "r²SCAN+U can choose the wrong magnetic order, or give one to a crystal that really has none."], "values": {"filled_shells": {"Ba 5p": {"electrons_per_atom": 5.9, "centre_eV": -11.11, "lower_mark_eV": -11.3, "upper_mark_eV": -9.9}, "Cr 3d": {"electrons_per_atom": 4.1, "centre_eV": -2.2, "lower_mark_eV": -5.0, "upper_mark_eV": -0.1}, "Ti 3d": {"electrons_per_atom": 2.0, "centre_eV": -3.74, "lower_mark_eV": -5.1, "upper_mark_eV": -2.0}, "O 2p": {"electrons_per_atom": 5.0, "centre_eV": -3.09, "lower_mark_eV": -5.0, "upper_mark_eV": -1.4}}, "shares_within_0.3_eV_of_the_valence_band_top_percent": {"Cr 3d": 56, "O 2p": 37, "Ti 3d": 3, "Ba 5d": 1, "the rest": 3}, "shares_within_0.3_eV_of_the_conduction_band_bottom_percent": {"Ti 3d": 87, "O 2p": 6, "Cr 3d": 5, "Ba 5d": 1, "the rest": 2}, "shares_of_the_highest_filled_state_percent": {"Cr 3d": 53, "O 2p": 42, "Ti 3d": 2, "Ba 5d": 1, "the rest": 3}, "shares_of_the_lowest_empty_state_percent": {"Ti 3d": 90, "O 2p": 5, "Cr 3d": 2, "Ba 5d": 1, "the rest": 1}}, "structure": {"cell": {"a": 14.934, "b": 3.912, "c": 9.143, "beta": 98.17}, "sites": [["Ba", "4i", 0.4472, 0, 0.228], ["Cr", "4i", 0.2437, 0, 0.7592], ["Ti", "4i", 0.1245, 0, 0.0876], ["Ti", "4i", 0.1665, 0, 0.4364], ["O", "2a", 0, 0, 0], ["O", "4i", 0.0686, 0, 0.3009], ["O", "4i", 0.1297, 0, 0.6176], ["O", "4i", 0.1697, 0, 0.9169], ["O", "4i", 0.2385, 0, 0.2441], ["O", "4i", 0.3009, 0, 0.5715], ["O", "4i", 0.3666, 0, 0.8841]], "relaxed_in": "r²SCAN+U (U = 1 eV on Cr and 1.4 eV on Ti)", "starting_structure": "a calculated one from the Materials Project"}, "ground_state": {"method": "r²SCAN+U", "program": "our DFT code", "energy_above_hull_meV_per_atom": 1, "magnetic_order": "antiferromagnetic"}, "notes_on_the_results": {"notes": ["The highest energy at which Ba 5p holds most of the states is −10.85 eV, and the next band begins 5.00 eV above that."]}, "run_times": {"this_property": ["Our DFT code, r²SCAN+U single point with density of states, 2 runs (42 atoms, 48 k-points, 384-point k-mesh for the density of states, spin-polarised): 7.1 to 7.6 min each on 16 vCPUs (AMD EPYC).", "Of these, the runs added for the analysis of the shells (methods run: r²SCAN+U) used 2.0 vCPU-hours.", "Of these, the runs added for the analysis of the band edges (methods run: r²SCAN+U) used 1.9 vCPU-hours.", "A calculation may also rest on runs that weren't added for it."]}}